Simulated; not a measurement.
{"formula": "BaMn(AsO4)2", "space_group": "C2/m", "property": "electronic permittivity and Born charges", "method": {"name": "HSE06 perturbation theory, with the ions held, on the structure from r²SCAN+U (U = 1.7 eV on Mn), in its magnetic order and averaged over that order's domains", "program": "dft", "known_error": "In our tests of HSE06 on 15 magnetic insulators, beside four in which it gave no value or didn't finish, the electronic permittivity was typically 6% from the measured one, and no crystal's mean error was much over 10%, except in two compounds of Eu, whose values were 20 and 51% too high."}, "notes": ["The indices and the reflectance, at normal incidence, hold well below the gap and above the vibrations, and the polarisability is by Clausius and Mossotti's relation. A single permittivity is a mean over directions, and the single index and the reflectance follow from the mean electronic permittivity. The principal indices are listed lowest first, and the birefringence is their spread.", "Tensors have x along a and y in the plane of a and b, and a Born tensor is that of the atom at its site's listed position, with a row for each direction of the field. An element's sites are numbered in the structure's order.", "The structure's stability wasn't tested in HSE06.", "The remaining notes are on the crystal's structure and ground state.", "In our tests on oxides, the gap in r²SCAN with a U missed measured ones by 0.5 eV on average, and was about as often too wide as too narrow.", "r²SCAN+U can choose the wrong magnetic order, or give one to a crystal that really has none."], "structure": {"cell": {"a": 8.114, "b": 5.345, "c": 7.764, "beta": 94.96}, "sites": [["Ba", "2a", 0, 0, 0], ["Mn", "2c", 0, 0, 0.5], ["As", "4i", 0.3717, 0, 0.6922], ["O", "4i", 0.2302, 0, 0.521], ["O", "4i", 0.3149, 0, 0.8927], ["O", "8j", 0.0029, 0.244, 0.3214]], "relaxed_in": "r²SCAN+U (U = 1.7 eV on Mn)", "starting_structure": "a calculated one from the Alexandria database"}, "values": {"electronic_permittivity": 3.66, "refractive_index": 1.91, "principal_refractive_indices": [1.848, 1.929, 1.963], "birefringence": 0.115, "reflectance_below_the_gap": 0.098, "electronic_polarisability_Å3_per_formula_unit": 18.8, "electronic_permittivity_tensor": [[3.7, 0, -0.08], [0, 3.85, 0], [-0.08, 0, 3.44]], "born_charges_e": [{"site": "Ba", "mean": 2.83, "tensor": [[2.5, 0, -0.07], [0, 2.36, 0], [-0.48, 0, 3.62]]}, {"site": "Mn", "mean": 4.42, "tensor": [[5.06, 0, -1.24], [0, 4.91, 0], [0.72, 0, 3.28]]}, {"site": "As", "mean": 4.13, "tensor": [[4.26, 0, 1.03], [0, 4.91, 0], [-0.61, 0, 3.23]]}, {"site": "O1", "mean": -1.89, "tensor": [[-3.48, 0, -1.22], [0, -1.03, 0], [-0.69, 0, -1.17]]}, {"site": "O2", "mean": -1.79, "tensor": [[-1.71, 0, 0.2], [0, -1.54, 0], [0.52, 0, -2.1]]}, {"site": "O3", "mean": -2.04, "tensor": [[-1.42, -0.87, 0.32], [-0.9, -2.99, 0.89], [0.33, 0.68, -1.7]]}]}, "ground_state": {"method": "r²SCAN+U", "program": "dft", "energy_above_hull_meV_per_atom": 3, "magnetic_order": "antiferromagnetic"}, "run_times": {"this_property": ["HSE06 single point (24 atoms, 16 k-points, spin-polarised): 1.9 min on 16 vCPUs (AMD EPYC).", "HSE06 DFPT permittivity and Born charges with their ground state (24 atoms, 16 k-points, further k-points of its own for the field's response, spin-polarised): 9.2 min on 32 vCPUs (AMD EPYC).", "Together these used 5.4 vCPU-hours."]}}